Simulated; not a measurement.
{"formula": "Tl3B3Se10", "space_group": "P-1", "property": "spin–orbit splittings at the band edges", "method": {"name": "r²SCAN with spin–orbit coupling", "program": "dft", "known_error": "In our tests on 11 semiconductors with no atom heavier than tellurium, r²SCAN's split-off energies were typically 5% under the measured ones (in Carrier and Wei, arXiv:cond-mat/0403409), while its gaps are usually too narrow, and its spin splittings have had only one test against measurement (Sakano et al., arXiv:1205.3005)."}, "notes": ["The bands, and so the gap, were made self-consistent with spin–orbit coupling, with no atom moved.", "The crystal has an inversion, which with time reversal keeps every level twofold, so no band's spins are split.", "Coordinates of k are in the reciprocal axes of the conventional cell.", "The remaining notes are on the crystal's structure and ground state.", "The gap in r²SCAN is typically 20 to 30% too narrow, by our tests."], "caution": "The crystal's structure or ground state is in some doubt; see the notes after the results.", "structure": {"cell": {"a": 7.213, "b": 8.244, "c": 14.699, "alpha": 104.66, "beta": 94.97, "gamma": 93.57}, "sites": [["Tl", "2i", 0.014, 0.3728, 0.2943], ["Tl", "2i", 0.2663, 0.9411, 0.3433], ["Tl", "2i", 0.3207, 0.6807, 0.9782], ["B", "2i", 0.1051, 0.1237, 0.9164], ["B", "2i", 0.2587, 0.2216, 0.7409], ["B", "2i", 0.3602, 0.4177, 0.5893], ["Se", "2i", 0.0688, 0.2978, 0.8388], ["Se", "2i", 0.1416, 0.2499, 0.0562], ["Se", "2i", 0.1444, 0.0184, 0.1279], ["Se", "2i", 0.157, 0.2474, 0.6107], ["Se", "2i", 0.2233, 0.5612, 0.514], ["Se", "2i", 0.2964, 0.9714, 0.7238], ["Se", "2i", 0.3409, 1.0025, 0.8891], ["Se", "2i", 0.4704, 0.7426, 0.4862], ["Se", "2i", 0.4801, 0.6511, 0.2132], ["Se", "2i", 0.4785, 0.5719, 0.7157]], "relaxed_in": "r²SCAN", "starting_structure": "a measured one from the Crystallography Open Database"}, "values": {"r²SCAN_gap_without_the_coupling_eV": 1.61, "r²SCAN_gap_with_the_coupling_eV": 1.54, "valence_top_at": "near k = (0.04, 0, 0.17)", "conduction_bottom_at": "near k = (0.46, −0.4, 0.06)", "valence_spin_splitting_meV": 0, "valence_spin_splitting_coefficient_α_eV_Å": 0, "conduction_spin_splitting_meV": 0, "conduction_spin_splitting_coefficient_α_eV_Å": 0}, "ground_state": {"method": "r²SCAN", "program": "dft", "energy_above_hull_meV_per_atom": 2, "magnetic_order": "none"}, "notes_on_the_results": {"notes": ["Without the coupling, neither edge is a threefold level that lies clear of the other bands, so no split-off energy is given.", "The remaining notes are on the crystal's structure and ground state.", "Its volume ends 5% larger than in the measured structure from which it began, which is beyond the usual error."]}, "run_times": {"this_property": ["r²SCAN+SOC single point with band energies (32 atoms, 12 k-points, with a search for the band edges over many further k-points): 45 s on 16 vCPUs (AMD EPYC)."]}}